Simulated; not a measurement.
{"formula": "Ba2Ag2ZnO2Se2", "space_group": "I4/mmm", "property": "refractive index and optical absorption", "method": {"name": "r²SCAN by independent particles, moved to HSE06's gap, without excitons, local fields, phonons or spin–orbit coupling", "program": "dft", "known_error": "In our tests on 54 crystals with direct gaps over 1.2 eV, it missed the refractive index measured below the gap by 3% on average, while Abbe numbers were about a quarter too high, and absorption near the edge was often only half the measured."}, "notes": ["The onsets share the error of HSE06's gap. In our tests on 80 compounds of Cu or Ag, HSE06 missed the measured gap by 0.35 eV on average, and was usually too narrow.", "The remaining notes are on the crystal's structure and ground state.", "r²SCAN puts Cu's and Ag's filled d levels too high, so such a compound's gap is typically 0.6 to 1.1 eV too narrow, and can close."], "caution": "Some of these results are doubtful; see the notes after them.", "values": {"refractive_index_at_long_wavelengths": 2.5, "electronic_permittivity": 6.25, "refractive_index_at_589_nm": 2.66, "refractive_index_at_589_nm_by_polarisation": {"across c": 2.56, "along c": 2.86}, "birefringence_at_long_wavelengths": 0.119, "birefringence_at_589_nm": 0.304, "abbe_number": null, "onset_of_direct_absorption_at_1_per_μm_eV": 1.49, "onset_above_band_gap_eV": 0.06, "onset_of_direct_absorption_at_10_per_μm_eV": 3.4, "direct_absorption_at_589_nm_per_μm": 2.4, "efficiency_of_an_ideal_solar_cell_0.5_μm_thick_by_direct_absorption_percent": 28.2}, "structure": {"cell": {"a": 4.226, "c": 20.275}, "sites": [["Ag", "4d", 0, 0.5, 0.25], ["Ba", "4e", 0, 0, 0.4134], ["Zn", "2a", 0, 0, 0], ["O", "4c", 0, 0.5, 0], ["Se", "4e", 0, 0, 0.1621]], "relaxed_in": "r²SCAN", "starting_structure": "a calculated one from the Open Quantum Materials Database"}, "ground_state": {"method": "r²SCAN", "program": "dft", "energy_above_hull_meV_per_atom": 42, "magnetic_order": "none"}, "notes_on_the_results": {"notes": ["Every transition is moved up by 0.56 eV, which makes the least direct gap 1.43 eV, as in HSE06. That is also its band gap.", "The transition across r²SCAN's least direct gap, at Γ, is allowed: its Kane energy 2|p|²/m is 2.05 eV, as a mean over polarisations (3.1 across c and 0.00 along c). That is summed over the 2 transitions within about 0.03 eV of the lowest.", "Some polarisation reaches 1 per μm at 1.46 eV, and at 2.18 eV all of them do, a spread of 0.72 eV. By axis, it is first reached at 1.46 eV across c and 2.18 eV along c.", "Up to 8 eV, the mean ε₂, smoothed by 0.1 eV, has peaks of 7.0 at 4.0 eV, 7.6 at 6.6 eV and 7.2 at 7.6 eV.", "Light of 589 nm lies above the direct gap, so the index there is the real part of a complex one, which we haven't tested and which can change fast with the wavelength. The mean index rises by 0.1093 from 656 to 486 nm, for an Abbe number of 15.2, which doesn't count, since the crystal absorbs at or near those wavelengths.", "Sunlight (AM1.5G) offers 31.6 mA/cm² above the band gap of 1.43 eV, of which a film 500 nm thick on a mirror, with no reflection at its front, absorbs 27.2. With only the radiative loss of a perfect absorber with that gap, a film's efficiency would be 28.2%.", "Spin–orbit coupling, which is left out, narrows the band gap by 0.09 eV, and may move the onsets by as much.", "The remaining notes are on the crystal's structure and ground state.", "Another structure of this formula, one from the Materials Project in space group Cmce, lies 21 meV per atom below the crystal."]}, "run_times": {"this_property": ["HSE06 single point with band energies (9 atoms, 147 k-points, bands at 3 k-points): 27 s on 16 vCPUs (AMD EPYC).", "r²SCAN single point with independent-particle optics (9 atoms, 243 k-points, 103 bands, k·p interpolation between the k-points): 54 s on 4 vCPUs (AMD EPYC).", "r²SCAN single point with independent-particle optics (9 atoms, 243 k-points, 1 k-point for the optics, 24 empty bands): 16 s on 4 vCPUs (AMD EPYC).", "Together these used 12 vCPU-minutes."]}}